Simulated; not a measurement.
{"formula": "V5Mo3", "space_group": "Cmmm", "property": "orbital make-up of the electronic states", "method": {"name": "r²SCAN, with Löwdin's projections of the states", "program": "our DFT code", "known_error": "In our tests on 61 crystals, our DFT code and VASP agreed within 0.05 eV on a centre and 1 point on a share nine times in ten, but another choice of orbitals often changes a share by 10 to 60% of itself, and typically moves a centre by 0.1 eV, or by 0.3 for an early metal's d and 0.7 for a metal's p."}, "notes": ["Our DFT code projects the states on free atoms' orbitals, made orthogonal by Löwdin's method, and our own script averages over energy, so counts and shares are approximate.", "A shell's centre is the mean energy of the middle 80% of its filled states, over all its element's atoms, and its marks are the means around their 10% and 90% points. Its count includes its share of the bonds, so a formally empty shell has one too.", "Energies are from the Fermi level, and states are counted down to −17 eV. A shell may have gaps between its marks, so its centre is a mean and needn't be a level. Weight in a distant band can pull a mark far out, and the centre too.", "Densities of states are of both spins, and are converged to about 5%, except beside narrow peaks and in dips. Those at the Fermi level are averaged over about 0.1 eV, so beside a steep edge they take in its tail.", "The rest of the states lies in shells that aren't named, such as most elements' outer s, or in no orbital, as between the atoms. Most metals' empty p shells aren't projected on, so their neighbours' counts and shares take in part of that weight."], "values": {"filled_shells": {"V 3d": {"electrons_per_atom": 3.9, "centre_eV": -1.46, "lower_mark_eV": -3.3, "upper_mark_eV": -0.3}, "Mo 4d": {"electrons_per_atom": 5.4, "centre_eV": -2.31, "lower_mark_eV": -3.9, "upper_mark_eV": -0.7}}, "states_at_the_fermi_level_per_eV_per_atom": 1.05, "mean_states_per_eV_per_atom_in_ranges_from_the_fermi_level": {"−1.5 to 0 eV": 1.44, "−0.3 to 0 eV": 1.33, "0 to 0.3 eV": 0.84, "0 to 1.5 eV": 0.65}, "shares_at_the_fermi_level_percent": {"V 3d": 70, "Mo 4d": 16, "the rest": 14}, "states_at_the_fermi_level_per_eV_per_atom_of_its_element": {"V 3d": 1.17, "Mo 4d": 0.43}}, "structure": {"cell": {"a": 8.413, "b": 8.798, "c": 3.046}, "sites": [["V", "2a", 0, 0, 0], ["V", "4e", 0.25, 0.25, 0], ["V", "4h", 0.2523, 0, 0.5], ["Mo", "2b", 0.5, 0, 0], ["Mo", "4j", 0, 0.2444, 0.5]], "relaxed_in": "r²SCAN", "starting_structure": "a calculated one from the Alexandria database"}, "ground_state": {"method": "r²SCAN", "program": "our DFT code", "energy_above_hull_meV_per_atom": 24, "magnetic_order": "none"}, "repeats": [{"of": "the analysis of the shells", "report": ["Our own script projected VASP's r²SCAN states of our DFT code's structure on free atoms' orbitals, made orthogonal by Löwdin's method, so counts and shares are approximate.", "Filled states per atom, of the shells that this analysis covers, with their centre, and in brackets their mean energies around the 10% and the 90% mark: V 3d, 3.9 electrons at −1.46 eV (−3.30 to −0.26); Mo 4d, 5.4 electrons at −2.32 eV (−3.89 to −0.71).", "Energies are from the Fermi level, and states are counted down to −17 eV. A shell may have gaps between its marks, and a little weight in a distant band can pull either one far out."]}, {"of": "the analysis of the Fermi level", "report": ["Our own script projected VASP's r²SCAN states of our DFT code's structure on free atoms' orbitals, made orthogonal by Löwdin's method, so counts and shares are approximate.", "States at the Fermi level, per eV and per atom of each element: V 3d 1.191 and Mo 4d 0.440. So the states there are 70% V 3d, 16% Mo 4d and 14% in other orbitals.", "All the states, of both spins, per eV and atom: 1.062 at the Fermi level. Below it they average 1.328 over 0.3 eV and 1.447 over 1.5 eV, and above it 0.847 and 0.653.", "Within 1.5 eV of the Fermi level, and averaged over about 0.1 eV, that density is highest (1.55) at −0.35 eV. It is lowest (0.44) at +0.55 eV."]}], "notes_on_the_results": {"notes": ["Within 1.5 eV of the Fermi level the density of states, per eV and atom and averaged over about 0.1 eV, is highest (1.55) at −0.35 eV. Within 1.5 eV of the Fermi level it is lowest (0.44) at +0.55 eV.", "The remaining notes are on the crystal's structure and ground state.", "Another structure of this formula, one from OQMD in space group P4/mmm, lies 12 meV per atom below the crystal."]}, "run_times": {"this_property": ["Our DFT code, r²SCAN single point with density of states (8 atoms, 432 k-points, 2,662-point k-mesh for the density of states): 20 s on 16 vCPUs (AMD EPYC)."]}}